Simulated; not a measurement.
{"material": "amorphous SiO₂/largely crystalline HfO₂ with an oxide layer of 75% Ho and 25% Nb", "family": "dipole layers between amorphous silica and largely crystalline hafnia", "design": {"dopant": "Nb", "codopant": "Ho", "share": 75}, "added_cations_1e14_per_cm2": {"Ho": 5.44, "Nb": 1.81}, "method": "Learned potentials made this structure. NEP89 quenched the two films, and PET-MAD relaxed them, and then, with every mass set to 25 u, melted the middle of the stack at 5000 K, held it at 3200 K for 4.5 ps, cooled it to 1400 K in 9 ps and then to 100 K, and relaxed it. r²SCAN in our DFT code at 500 eV (PAW, Γ point, dipole correction) then relaxed it for up to 12 steps, towards 0.12 eV/Å. Atoms tagged 0 stayed where the potentials put them, and those tagged 2 moved as one body. The undoped stacks' and crystalline oxides' values were calculated beforehand in our DFT code, with the same PAW files. A threshold shift is the vacuum step of a blank, which is the same stack with a layer of HfO₂, less this stack's. The learned potential is poor for open 4f shells, so it melted Y in place of Ho, and only the DFT relaxation tells the two apart. There Ho is trivalent, with its 4f electrons held in the core, so their levels are left out of the gap.", "check_against_measurements": "This method missed its check: for six elements, differences between mean shifts were 0.32 V off, where 0.25 was allowed and predicting no change gives 0.44. That supports a large change's direction, and not its size. The other quantities are unchecked. No measured shift was compared for Ho. No measured shift was compared for Nb.", "limits": "There is no silicon channel, gate metal or fixed charge, and the layer was put at the interface by hand. The potentials have no explicit long-range electrostatics. PET-MAD's energies favour large dipoles more than r²SCAN's do, so it probably exaggerates differences between layers. The slab's free faces can set its gap. The melt's height is fixed by an assumed volume for each oxide, which the added thickness mostly repeats.", "note": "This is one small glass. Its step scatters from glass to glass by 0.6 to 1.2 V, depending on the layer, so only the mean of many is a prediction. A state's shares are as our DFT code divides it among the atoms, and another division would give other shares.", "caution": "Some of these results are doubtful; see the notes after them.", "zero_of_the_shifts": "The blank only adds HfO₂ to HfO₂, which should shift nothing, yet its vacuum step lies 0.26 ± 0.05 V from that of the stack with no layer, for an unknown cause. So the zero of these shifts is unsure by about that much, and those from the blank were mostly more negative than the measured ones.", "threshold_shift_of_all_cells_V": {"mean": -0.393, "standard_error": 0.077, "cells": 127, "mean_from_the_stack_with_no_layer": -0.137}, "r2SCAN": {"vacuum_step_hafnia_less_silica_eV": -1.454, "slab_gap_eV": 3.615, "highest_filled_state_shares": {"O": 0.95, "Si": 0.0, "Hf": 0.02, "Ho": 0.03, "Nb": 0.0}, "lowest_empty_state_shares": {"O": 0.34, "Si": 0.01, "Hf": 0.01, "Ho": 0.03, "Nb": 0.61}, "threshold_shift_V": -0.47, "largest_force_left_eV_per_angstrom": 0.115, "dopants": {"Ho": {"effective_coordination_number": 4.67, "oxygen_bond_angstrom": 2.224, "share_of_its_oxygens_on_Si": 0.46, "share_of_its_oxygens_on_Hf": 0.38}, "Nb": {"effective_coordination_number": 4.28, "oxygen_bond_angstrom": 1.897, "share_of_its_oxygens_on_Si": 0.3, "share_of_its_oxygens_on_Hf": 0.4}}, "Si_O_Si_bridges": 42, "oxygens_on_one_Si": 12, "O_O_bonds": 0}, "structure_from_the_learned_potentials": {"cell_angstrom": [10.5, 10.5, 29.0], "elements": "O O O O O Si O Si O O O O Si O Si O Si O Si O O O O Si O Si Si Si O Si O O O Si O Si Si O Si Si O O Si O O Si O Si O O O O O O O Si Si O O O O Si O O O O O O Si O O Si O O O O Hf O Hf Hf Hf Hf O O O O O O O Hf O O O O O O Hf O Hf Hf O O O O O O Hf O O O O Hf O Hf O O O Hf O Hf O O O O Hf O O O O O Hf Hf Hf O O Hf Hf O O Hf O Hf Hf Hf Ho O Ho O O O Ho O Ho O O O Ho Nb Ho O O Nb O O O O", "tags": "1110100010101001100111111110100100011111110100100011001110100000010000101121112222212122212111212212111121221121212122222211221222121111121121121111111111111111111111", "positions_angstrom": [[4.735, 0.883, 10.674], [2.426, 8.047, 9.993], [6.939, 3.946, 14.178], [7.817, 4.798, 7.854], [0.585, 4.231, 11.778], [1.522, 1.25, 6.103], [5.402, 3.393, 7.597], [4.64, 0.647, 6.234], [6.792, 8.49, 11.66], [2.52, 8.545, 5.283], [4.186, 4.495, 9.684], [1.077, 5.396, 6.584], [4.763, 10.489, 9.241], [9.558, 6.74, 7.815], [8.636, 4.002, 6.698], [9.532, 1.02, 9.258], [2.54, 8.726, 11.498], [3.071, 0.876, 5.989], [10.462, 2.067, 8.457], [3.933, 8.367, 12.239], [1.34, 8.243, 12.436], [6.167, 4.636, 11.572], [4.283, 0.865, 13.227], [9.781, 5.251, 11.417], [0.008, 1.544, 11.652], [0.664, 9.508, 16.675], [6.462, 7.9, 10.202], [1.106, 8.886, 6.001], [8.59, 5.068, 12.478], [4.436, 5.568, 5.602], [0.708, 10.421, 5.54], [0.846, 2.886, 9.577], [4.964, 9.688, 5.601], [10.241, 6.297, 6.396], [1.336, 2.779, 5.498], [10.259, 8.247, 12.023], [4.874, 5.38, 10.884], [7.986, 0.796, 11.391], [3.493, 1.038, 11.826], [9.448, 0.549, 10.845], [5.263, 6.797, 10.227], [9.321, 4.891, 9.903], [2.011, 4.146, 6.13], [2.446, 10.355, 11.528], [1.316, 8.785, 7.627], [4.153, 4.334, 8.082], [2.532, 2.45, 11.769], [5.995, 3.208, 6.073], [0.04, 7.7, 5.618], [4.352, 5.691, 7.223], [10.194, 6.789, 11.296], [9.355, 8.281, 13.311], [7.597, 3.036, 5.967], [9.241, 5.176, 5.728], [3.176, 10.206, 9.061], [0.974, 2.727, 11.163], [7.026, 4.938, 12.944], [9.753, 3.099, 7.439], [9.972, 9.5, 11.004], [5.626, 4.54, 5.208], [3.855, 8.33, 7.522], [4.02, 8.399, 5.892], [4.667, 7.1, 5.156], [5.421, 1.825, 5.469], [1.115, 1.322, 7.648], [5.8, 9.243, 9.423], [2.792, 3.655, 7.483], [5.012, 0.698, 7.819], [2.661, 8.774, 8.544], [3.067, 4.83, 5.088], [3.865, 5.646, 12.117], [8.626, 5.834, 8.784], [0.215, 2.798, 18.559], [3.815, 0.498, 18.216], [2.188, 1.959, 23.911], [6.445, 6.416, 13.549], [3.906, 9.5, 19.675], [2.092, 5.62, 20.139], [7.438, 8.356, 23.484], [2.186, 5.77, 22.388], [0.438, 8.357, 23.486], [0.438, 3.106, 23.486], [7.438, 6.883, 22.096], [3.858, 3.607, 14.967], [0.437, 9.608, 21.901], [5.646, 0.296, 20.148], [0.438, 1.635, 22.096], [5.689, 7.211, 23.91], [0.438, 4.358, 21.903], [9.152, 6.986, 17.88], [9.186, 9.65, 23.857], [4.015, 5.705, 18.512], [1.875, 2.324, 16.595], [9.298, 8.224, 19.549], [9.187, 1.959, 23.909], [2.129, 0.309, 20.244], [3.938, 8.356, 23.487], [7.437, 1.634, 22.096], [7.498, 9.518, 19.644], [5.687, 5.77, 22.388], [7.572, 5.716, 18.34], [2.345, 3.058, 19.873], [5.795, 5.586, 20.199], [2.077, 8.301, 19.812], [2.187, 7.21, 23.912], [0.694, 0.004, 18.05], [5.687, 0.521, 22.385], [9.188, 7.209, 23.911], [7.414, 0.412, 18.25], [7.167, 3.128, 18.032], [3.936, 4.356, 21.905], [0.362, 9.515, 19.846], [7.437, 9.607, 21.9], [0.513, 3.773, 16.467], [3.936, 9.606, 21.902], [4.226, 3.209, 17.886], [2.185, 9.651, 23.86], [2.187, 0.521, 22.386], [0.438, 6.884, 22.097], [9.188, 0.521, 22.385], [5.687, 1.96, 23.91], [5.687, 4.402, 23.862], [5.712, 8.326, 19.898], [9.162, 4.98, 20.312], [7.437, 3.106, 23.486], [3.938, 1.634, 22.097], [2.248, 5.233, 16.868], [3.937, 6.883, 22.1], [7.435, 4.357, 21.903], [2.184, 4.401, 23.863], [7.313, 4.25, 19.741], [9.188, 5.77, 22.387], [5.746, 6.935, 18.455], [0.118, 5.5, 18.141], [5.739, 1.237, 16.389], [5.724, 1.616, 18.415], [4.012, 4.173, 19.83], [9.187, 4.399, 23.859], [3.931, 8.113, 18.057], [1.984, 1.63, 18.457], [5.688, 9.652, 23.859], [0.498, 4.299, 19.787], [2.272, 6.848, 18.393], [3.938, 3.106, 23.487], [2.511, 4.496, 13.481], [9.211, 0.167, 20.313], [4.051, 0.164, 15.494], [8.708, 6.474, 16.014], [0.682, 7.998, 17.435], [9.623, 9.639, 16.123], [7.56, 4.519, 16.172], [7.331, 8.193, 17.853], [8.06, 1.009, 16.206], [0.822, 4.366, 14.672], [9.192, 2.98, 16.098], [5.63, 2.997, 20.061], [6.462, 10.454, 12.517], [4.67, 7.253, 13.63], [8.076, 8.31, 14.87], [5.561, 5.623, 16.53], [1.997, 9.836, 15.85], [3.982, 4.556, 16.514], [5.084, 8.722, 14.692], [3.508, 6.288, 14.623], [7.668, 7.021, 9.477], [7.399, 10.359, 14.471]]}, "structure_after_r2SCAN": {"cell_angstrom": [10.5, 10.5, 29.0], "elements": "O O O O O Si O Si O O O O Si O Si O Si O Si O O O O Si O Si Si Si O Si O O O Si O Si Si O Si Si O O Si O O Si O Si O O O O O O O Si Si O O O O Si O O O O O O Si O O Si O O O O Hf O Hf Hf Hf Hf O O O O O O O Hf O O O O O O Hf O Hf Hf O O O O O O Hf O O O O Hf O Hf O O O Hf O Hf O O O O Hf O O O O O Hf Hf Hf O O Hf Hf O O Hf O Hf Hf Hf Ho O Ho O O O Ho O Ho O O O Ho Nb Ho O O Nb O O O O", "tags": "1110100010101001100111111110100100011111110100100011001110100000010000101121112222212122212111212212111121221121212122222211221222121111121121121111111111111111111111", "positions_angstrom": [[4.68, 0.916, 10.65], [2.43, 8.03, 9.977], [6.909, 3.762, 13.861], [7.817, 4.798, 7.854], [0.593, 4.248, 11.701], [1.522, 1.25, 6.103], [5.402, 3.393, 7.597], [4.64, 0.647, 6.234], [6.763, 8.387, 11.667], [2.52, 8.545, 5.283], [4.143, 4.482, 9.675], [1.077, 5.396, 6.584], [4.747, 10.507, 9.237], [9.558, 6.74, 7.815], [8.636, 4.002, 6.698], [9.527, 1.016, 9.247], [2.521, 8.711, 11.478], [3.071, 0.876, 5.989], [10.462, 2.067, 8.457], [3.91, 8.35, 12.224], [1.324, 8.207, 12.405], [6.239, 4.688, 11.358], [4.22, 0.744, 13.176], [9.802, 5.269, 11.341], [-0.067, 1.561, 11.65], [0.546, 9.082, 16.328], [6.448, 7.888, 10.174], [1.106, 8.886, 6.001], [8.609, 5.137, 12.405], [4.436, 5.568, 5.602], [0.708, 10.421, 5.54], [0.85, 2.869, 9.568], [4.964, 9.688, 5.601], [10.241, 6.297, 6.396], [1.336, 2.779, 5.498], [10.256, 8.199, 11.946], [4.894, 5.407, 10.782], [7.928, 0.742, 11.325], [3.437, 1.013, 11.797], [9.411, 0.536, 10.824], [5.22, 6.822, 10.092], [9.308, 4.846, 9.863], [2.011, 4.146, 6.13], [2.388, 10.338, 11.476], [1.316, 8.785, 7.627], [4.153, 4.334, 8.082], [2.482, 2.424, 11.751], [5.995, 3.208, 6.073], [0.04, 7.7, 5.618], [4.352, 5.691, 7.223], [10.254, 6.786, 11.118], [9.336, 8.058, 13.201], [7.597, 3.036, 5.967], [9.241, 5.176, 5.728], [3.166, 10.209, 9.048], [0.928, 2.711, 11.15], [7.034, 4.899, 12.774], [9.753, 3.099, 7.439], [9.962, 9.499, 10.992], [5.626, 4.54, 5.208], [3.855, 8.33, 7.522], [4.02, 8.399, 5.892], [4.667, 7.1, 5.156], [5.421, 1.825, 5.469], [1.115, 1.322, 7.648], [5.805, 9.287, 9.475], [2.792, 3.655, 7.483], [5.012, 0.698, 7.819], [2.661, 8.774, 8.544], [3.067, 4.83, 5.088], [3.929, 5.64, 12.052], [8.626, 5.834, 8.784], [0.155, 2.334, 18.194], [3.752, 0.083, 17.801], [2.113, 1.496, 23.525], [6.394, 6.313, 13.467], [3.846, 9.078, 19.296], [2.005, 5.187, 19.735], [7.363, 7.893, 23.098], [2.111, 5.307, 22.002], [0.363, 7.894, 23.1], [0.363, 2.643, 23.1], [7.363, 6.42, 21.71], [3.797, 3.396, 14.576], [0.362, 9.145, 21.516], [5.546, -0.138, 19.774], [0.363, 1.172, 21.71], [5.614, 6.748, 23.524], [0.363, 3.895, 21.517], [9.103, 6.597, 17.449], [9.111, 9.187, 23.471], [3.968, 5.311, 18.151], [1.878, 1.875, 16.231], [9.219, 7.787, 19.168], [9.112, 1.496, 23.524], [2.067, -0.129, 19.857], [3.863, 7.893, 23.101], [7.362, 1.171, 21.71], [7.436, 9.076, 19.268], [5.612, 5.307, 22.002], [7.534, 5.316, 17.989], [2.295, 2.634, 19.47], [5.731, 5.151, 19.819], [2.01, 7.866, 19.452], [2.112, 6.747, 23.526], [0.599, -0.441, 17.71], [5.612, 0.058, 21.999], [9.112, 6.746, 23.525], [7.339, -0.002, 17.916], [7.146, 2.709, 17.675], [3.86, 3.893, 21.519], [0.28, 9.05, 19.48], [7.362, 9.144, 21.514], [0.478, 3.342, 16.122], [3.861, 9.143, 21.517], [4.217, 2.818, 17.512], [2.11, 9.188, 23.474], [2.112, 0.058, 22.0], [0.363, 6.421, 21.711], [9.113, 0.058, 21.999], [5.612, 1.497, 23.525], [5.612, 3.939, 23.476], [5.646, 7.898, 19.539], [9.102, 4.551, 19.942], [7.362, 2.643, 23.1], [3.863, 1.171, 21.711], [2.178, 4.772, 16.6], [3.862, 6.42, 21.714], [7.36, 3.894, 21.517], [2.11, 3.938, 23.477], [7.261, 3.835, 19.366], [9.113, 5.307, 22.001], [5.711, 6.517, 18.095], [-0.056, 4.993, 17.7], [5.71, 0.916, 16.059], [5.674, 1.207, 18.071], [3.954, 3.748, 19.447], [9.112, 3.936, 23.473], [3.867, 7.71, 17.699], [1.884, 1.18, 18.107], [5.613, 9.189, 23.473], [0.422, 3.873, 19.389], [2.241, 6.458, 18.02], [3.863, 2.642, 23.101], [2.447, 4.46, 13.289], [9.144, -0.272, 19.931], [3.885, -0.056, 15.329], [8.578, 6.112, 15.625], [0.617, 7.553, 17.058], [9.479, 9.211, 15.876], [7.543, 4.149, 15.87], [7.255, 7.791, 17.476], [8.027, 0.661, 15.937], [0.752, 4.076, 14.389], [9.141, 2.6, 15.743], [5.57, 2.577, 19.7], [6.379, 10.383, 12.395], [4.584, 7.114, 13.566], [7.865, 7.997, 14.574], [5.538, 5.235, 16.205], [1.861, 9.457, 15.51], [3.946, 4.191, 16.2], [5.021, 8.53, 14.666], [3.385, 6.143, 14.525], [7.669, 7.02, 9.47], [7.377, 10.093, 14.213]]}, "notes_on_the_results": {"known_limit": "Where our DFT code holds a lanthanide's 4f shell in the core, it uses pslibrary's PAW files with an added f projector. That projector was set by agreement with VASP, so a repeat in VASP isn't wholly independent. "}, "run_times": ["melt and quench of 2 cells with the learned potential PET-MAD, 64 runs (166 atoms): 2,017 to 4,886 s each on 4 vCPUs (AMD EPYC, Intel Xeon).", "r²SCAN relaxation in our DFT code, 128 runs (166 atoms): 128 to 1,450 s each on 16 vCPUs (AMD EPYC, Intel Xeon).", "HSE06 single point in our DFT code, 4 runs (166 atoms): 413 to 630 s each on 16 vCPUs (AMD EPYC)."]}